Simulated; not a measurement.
{"formula": "Sr4OI6", "space_group": "P6_3mc", "property": "dielectric response", "method": {"name": "r²SCAN perturbation theory for the field, and r²SCAN+rVV10 finite displacements for the vibrations, at 0 K", "program": "dft", "known_error": "In our tests against measurements, in r²SCAN, electronic permittivities of main-group and closed-shell compounds were typically 4% too high (65 crystals), and static ones under 20 were 4% off (85, mostly measured at room temperature)."}, "notes": ["The indices and the reflectance, at normal incidence, hold well below the gap and above the vibrations, and the polarisability is by Clausius and Mossotti's relation. A single permittivity is a mean over directions, and the single index and the reflectance follow from the mean electronic permittivity. The principal indices are listed lowest first, and the birefringence is their spread.", "Tensors have x along a and y in the plane of a and b, and a Born tensor is that of the atom at its site's listed position, with a row for each direction of the field. An element's sites are numbered in the structure's order.", "The listed frequencies are harmonic, at Γ and transverse, with each degenerate set given once. Stability away from Γ wasn't calculated.", "The static permittivity is for a cell that keeps its shape, so it leaves out any part from a piezoelectric strain.", "The values leave out spin–orbit coupling.", "The remaining notes are on the crystal's structure and ground state.", "The gap of a halide in r²SCAN+rVV10 is typically 25 to 35% too narrow, by our tests.", "With spin–orbit coupling a gap in r²SCAN+rVV10 is usually too narrow, so it needn't be nearer the real one than the gap without."], "caution": "The crystal's structure or ground state is in some doubt; see the notes after the results.", "structure": {"cell": {"a": 10.465, "c": 8.068}, "sites": [["Sr", "2b", "1/3", "2/3", 0], ["Sr", "6c", 0.2061, 0.7939, 0.3881], ["O", "2b", "1/3", "2/3", 0.2952], ["I", "6c", 0.1342, 0.8658, 0.01], ["I", "6c", 0.4649, 0.5351, 0.6948]], "relaxed_in": "r²SCAN+rVV10", "starting_structure": "a measured one from the Crystallography Open Database"}, "values": {"static_permittivity": 9.03, "electronic_permittivity": 3.92, "ionic_permittivity": 5.12, "refractive_index": 1.98, "principal_refractive_indices": [1.979, 1.979, 1.98], "birefringence": 0.001, "reflectance_below_the_gap": 0.108, "electronic_polarisability_Å3_per_formula_unit": 45.0, "static_permittivity_tensor": [[9.37, 0, 0], [0, 9.37, 0], [0, 0, 8.35]], "electronic_permittivity_tensor": [[3.91, 0, 0], [0, 3.91, 0], [0, 0, 3.92]], "born_charges_e": [{"site": "Sr1", "mean": 2.62, "tensor": [[2.47, 0, 0], [0, 2.47, 0], [0, 0, 2.93]]}, {"site": "Sr2", "mean": 2.54, "tensor": [[2.51, 0.07, -0.09], [0.07, 2.59, 0.05], [-0.06, 0.04, 2.53]]}, {"site": "O", "mean": -2.66, "tensor": [[-2.67, 0, 0], [0, -2.67, 0], [0, 0, -2.65]]}, {"site": "I1", "mean": -1.25, "tensor": [[-1.17, -0.22, -0.14], [-0.22, -1.43, 0.08], [-0.12, 0.07, -1.16]]}, {"site": "I2", "mean": -1.28, "tensor": [[-1.26, 0.12, -0.07], [0.12, -1.12, 0.04], [-0.12, 0.07, -1.46]]}], "infrared_active_frequencies_cm-1": [50, 52, 68, 72, 77, 78, 85, 86, 93, 101, 107, 114, 120, 133, 174, 332, 341], "permittivity_that_each_adds": [0.21, 0.08, 0.14, 0.34, 0.7, 0.01, 1.08, 0.16, 0.0, 0.87, 0.78, 0.04, 0.0, 0.09, 0.0, 0.41, 0.2], "other_optical_frequencies_cm-1": [43, 47, 49, 53, 58, 62, 63, 64, 67, 70, 71, 76, 79, 90, 95, 104, 104, 107, 113, 119, 135, 136, 180, 338, 342], "highest_polar_longitudinal_frequency_cm-1": 369}, "ground_state": {"method": "r²SCAN+rVV10", "program": "dft", "energy_above_hull_meV_per_atom": 0, "magnetic_order": "none"}, "notes_on_the_results": {"notes": ["Of the 5.12 that the ions add to the mean permittivity, 1.08 comes from the vibration at 85 cm⁻¹ (kinetic energy 67% I and 32% Sr), 0.87 from that at 101 cm⁻¹ (57% Sr and 41% I) and 0.78 from that at 107 cm⁻¹ (58% I and 42% Sr). The lowest vibration that adds 0.1 or more is at 50 cm⁻¹ (95% I), and adds 0.21. The polar vibrations' mean frequency, weighted by what each adds and taken over inverse squares, is 88 cm⁻¹.", "The lowest optical vibration's kinetic energy is 57% I and 43% Sr, and the highest one's 95% O.", "The remaining notes are on the crystal's structure and ground state.", "The ground state's band edges weren't searched for again with spin–orbit coupling, so its gap with that may be too wide."]}, "run_times": {"this_property": ["r²SCAN+rVV10 finite-difference Γ-point phonons with their ground state (22 atoms, 3×3×3 k-mesh): 3.3 min on 16 vCPUs (AMD EPYC).", "r²SCAN DFPT permittivity and Born charges with their ground state (22 atoms, 3×3×3 k-mesh, further k-points of its own for the field's response): 38 s on 16 vCPUs (AMD EPYC).", "Together these used 63 vCPU-minutes."]}}